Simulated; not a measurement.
{"formula": "Sr2Pd4AgSb3", "space_group": "P-4m2", "property": "orbital make-up of the electronic states", "method": {"name": "r²SCAN, with Löwdin's projections of the states", "program": "our DFT code", "known_error": "In our tests on 61 crystals, our DFT code and VASP agreed within 0.05 eV on a centre and 1 point on a share nine times in ten, but another choice of orbitals often changes a share by 10 to 60% of itself, and typically moves a centre by 0.1 eV, or by 0.3 for an early metal's d and 0.7 for a metal's p."}, "notes": ["Our DFT code projects the states on free atoms' orbitals, made orthogonal by Löwdin's method, and our own script averages over energy, so counts and shares are approximate.", "A shell's centre is the mean energy of the middle 80% of its filled states, over all its element's atoms, and its marks are the means around their 10% and 90% points. Its count includes its share of the bonds, so a formally empty shell has one too.", "Energies are from the Fermi level, and states are counted down to −12 eV, or −17 for Sb 5s and Sb 5p. A shell may have gaps between its marks, so its centre is a mean and needn't be a level. Weight in a distant band can pull a mark far out, and the centre too.", "Densities of states are of both spins, and are converged to about 5%, except beside narrow peaks and in dips. Those at the Fermi level are averaged over about 0.1 eV, so beside a steep edge they take in its tail.", "The rest of the states lies in shells that aren't named, such as most elements' outer s, or in no orbital, as between the atoms. Most metals' empty p shells aren't projected on, so their neighbours' counts and shares take in part of that weight.", "The empty d shell of Sr is projected on for the shares, and not for the counts.", "The d shell of Sr is wide enough to take in part of the neighbours' states, so its weight at the Fermi level can be too high.", "These states are calculated without spin–orbit coupling, which would split Sb 5p."], "structure": {"cell": {"a": 4.633, "c": 10.624}, "sites": [["Sr", "2g", 0, 0.5, 0.25], ["Pd", "1a", 0, 0, 0], ["Pd", "1b", 0.5, 0.5, 0], ["Pd", "2g", 0, 0.5, 0.6278], ["Ag", "1c", 0.5, 0.5, 0.5], ["Sb", "1d", 0, 0, 0.5], ["Sb", "2g", 0, 0.5, 0.8723]], "relaxed_in": "r²SCAN", "starting_structure": "a calculated one from the Alexandria database"}, "values": {"filled_shells": {"Pd 4d": {"electrons_per_atom": 9.4, "centre_eV": -3.11, "lower_mark_eV": -4.7, "upper_mark_eV": -1.6}, "Ag 4d": {"electrons_per_atom": 9.9, "centre_eV": -4.65, "lower_mark_eV": -5.3, "upper_mark_eV": -2.6}, "Sb 5s": {"electrons_per_atom": 1.6, "centre_eV": -9.81, "lower_mark_eV": -10.5, "upper_mark_eV": -4.6}, "Sb 5p": {"electrons_per_atom": 3.8, "centre_eV": -3.17, "lower_mark_eV": -5.2, "upper_mark_eV": -0.5}}, "states_at_the_fermi_level_per_eV_per_atom": 0.44, "mean_states_per_eV_per_atom_in_ranges_from_the_fermi_level": {"−1.5 to 0 eV": 0.54, "−0.3 to 0 eV": 0.45, "0 to 0.3 eV": 0.41, "0 to 1.5 eV": 0.33}, "shares_at_the_fermi_level_percent": {"Sb 5p": 38, "Pd 4d": 29, "Sr 4d": 17, "Sb 5s": 3, "Ag 4d": 1, "the rest": 11}, "states_at_the_fermi_level_per_eV_per_atom_of_its_element": {"Sr 4d": 0.38, "Pd 4d": 0.32, "Ag 4d": 0.052, "Sb 5s": 0.044, "Sb 5p": 0.57}}, "ground_state": {"method": "r²SCAN", "program": "our DFT code", "energy_above_hull_meV_per_atom": 0, "magnetic_order": "none"}, "notes_on_the_results": {"notes": ["Within 1.5 eV of the Fermi level the density of states, per eV and atom and averaged over about 0.1 eV, is highest (0.70) at −0.95 eV. Within 1.5 eV of the Fermi level it is lowest (0.28) at +0.80 eV."]}, "run_times": {"this_property": ["Our DFT code, r²SCAN single point with density of states, 2 runs (10 atoms, 256 k-points, 1,372-point k-mesh for the density of states): 41 to 43 s each on 16 vCPUs (AMD EPYC).", "Of these, the runs added for the analysis of the shells (methods run: r²SCAN) used 11 vCPU-minutes.", "Of these, the runs added for the analysis of the Fermi level (methods run: r²SCAN) used 11 vCPU-minutes.", "A calculation may also rest on runs that weren't added for it."]}}